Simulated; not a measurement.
{"formula": "Y7BBr12", "space_group": "R-3", "property": "band gap", "method": {"name": "HSE06, without phonons or spin–orbit coupling", "program": "dft", "known_error": "In our tests HSE06 left no gap in two magnets that are measured to have one of about 1 eV or more."}, "notes": ["The calculation keeps the crystal's symmetry, so it could miss a gap that needs orbitals or charges to order, or atoms to pair.", "The remaining notes are on the crystal's structure and ground state.", "Without a U, r²SCAN+rVV10 can turn an insulating oxide or halide with moments into a metal.", "r²SCAN+rVV10 can give a metal moments that are too large, or that the real one lacks, and can choose the wrong order."], "caution": "The crystal's structure or ground state is in some doubt; see the notes after the results.", "structure": {"cell": {"a": 14.318, "c": 9.663}, "sites": [["Y", "3a", 0, 0, 0], ["Y", "18f", 0.0447, 0.1608, 0.3485], ["B", "3b", 0, 0, 0.5], ["Br", "18f", 0.021, 0.5874, 0.164], ["Br", "18f", 0.0523, 0.1874, 0.8419]], "relaxed_in": "r²SCAN+rVV10", "starting_structure": "a calculated one from the Alexandria database"}, "values": {"band_gap_eV": 0.0, "sizes_of_the_largest_moments_within_atomic_spheres_μB": {"Y": 0.12, "B": 0.11}}, "ground_state": {"method": "r²SCAN+rVV10", "program": "dft", "energy_above_hull_meV_per_atom": 1, "band_gap_eV": 0.0, "magnetic_order": "ferromagnetic", "kind_of_order_is_decided_in_this_method": false}, "notes_on_the_results": {"notes": ["The valence and conduction bands overlap, by at least 0.06 eV.", "It isn't counted as a half-metal in HSE06: the majority spin has a gap of 0.19 eV, but the Fermi level lies at or beyond its lower edge.", "The remaining notes are on the crystal's structure and ground state.", "The magnetic order is undecided, since a rougher run with opposed spins, which are slight within the atomic spheres, ended near or below parallel spins and wasn't followed up."]}, "run_times": {"this_property": ["HSE06 single point with band energies (20 atoms, 3×3×3 k-mesh, bands at 8 k-points, spin-polarised): 81 s on 16 vCPUs (AMD EPYC)."]}}